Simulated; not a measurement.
{"formula": "Nb4GeC2N", "space_group": "P-6m2", "property": "relaxed structure and formation energy", "method": {"name": "r²SCAN", "program": "dft", "known_error": "On alloys and other crystals with few anions or none in our tests, it missed measured formation enthalpies by 0.05 eV per atom and volumes by 1.5% on average. Its competing phases and elements may have used any of our builds. Put on one zero, their energies agreed within 0.13 meV per atom in nine of ten, but about one magnetic run in fifty ended in another state."}, "notes": ["A learned potential took the relaxation's first steps, and DFT finished it. No distortion of lower symmetry was looked for, except any that an order of spins or orbitals brings, so the crystal may be unstable against one.", "The hull is built from a list of measured and predicted phases of these elements, in the same method. Most of those were relaxed by a learned potential and then loosely by DFT, which in a few left the potential's cell as it was.", "In our tests the cohesive energies of 22 transition metals missed by 0.4 eV per atom on average, and a compound carries its elements' errors in proportion.", "The states at the Fermi level are averaged over about 0.1 eV.", "A label such as Nb1 counts that element's sites, in the structure's order.", "Our list of phases has no other structure of this formula, so none was compared."], "structure": {"cell": {"a": 3.173, "c": 11.752}, "sites": [["Nb", "2g", 0, 0, 0.3778], ["Nb", "2h", "1/3", "2/3", 0.1772], ["Ge", "1a", 0, 0, 0], ["C", "2i", "2/3", "1/3", 0.2749], ["N", "1d", "1/3", "2/3", 0.5]], "relaxed_in": "r²SCAN", "before_relaxation": {"source": "a calculated one from the Open Quantum Materials Database", "space_group": "P-6m2", "cell": {"a": 3.18, "c": 11.883}, "sites": [["Nb", "2g", 0, 0, 0.3781], ["Nb", "2h", "1/3", "2/3", 0.1779], ["Ge", "1a", 0, 0, 0], ["C", "2i", "2/3", "1/3", 0.2751], ["N", "1d", "1/3", "2/3", 0.5]]}}, "values": {"formation_energy_eV_per_atom": -0.735, "energy_above_hull_meV_per_atom": 65, "cohesive_energy_eV_per_atom": 6.94, "band_gap_eV": 0.0, "states_at_fermi_level_per_eV_per_atom": 0.41, "unenhanced_sommerfeld_coefficient_mJ_per_K2_per_mol_of_atoms": 0.96, "density_g_per_cm3": 7.82, "volume_Å3_per_atom": 12.81, "magnetic_order": "none", "dimensions_of_bonding": 3, "is_polar": false, "nearest_neighbours_Å": {"Nb–C": 2.16, "Nb–N": 2.33, "Nb–Ge": 2.77}, "neighbours": {"Nb1": "3 C at 2.20 Å, 3 N at 2.33 Å and 10 Nb (1 at 2.87, 3 at 2.99 and 6 at 3.17 Å) [NbC₃N₃ octahedron, angles 86 to 93°]", "Nb2": "3 C at 2.16 Å, 3 Ge at 2.77 Å and 9 Nb (3 at 2.99 and 6 at 3.17 Å)", "Ge": "6 Nb at 2.77 Å", "C": "6 Nb (3 at 2.16 and 3 at 2.20 Å)", "N": "6 Nb at 2.33 Å"}, "shortest_distances_of_other_pairs_Å": {"Ge–Ge": 3.17}, "lowest_mixture_of_other_formulas": [{"formula": "Nb2GeC", "space_group": "P6_3/mmc", "share_of_atoms": 0.375, "formation_energy_eV_per_atom": -0.597, "structure_is_from": "the Materials Project"}, {"formula": "Nb6C5", "space_group": "P3_112", "share_of_atoms": 0.344, "formation_energy_eV_per_atom": -0.702, "structure_is_by_analogy": true}, {"formula": "NbN", "space_group": "P-62m", "share_of_atoms": 0.25, "formation_energy_eV_per_atom": -1.338, "structure_is_by_analogy": true}, {"formula": "Ge", "share_of_atoms": 0.031}], "energy_above_that_mixture_meV_per_atom": 65}, "notes_on_the_results": {"notes": ["Through its 3 C and 3 N, Nb1 shares a face with 1 Nb, edges with 9 Nb, and corners with 9 Nb (Nb–N/C–Nb 134 to 179°). Through its 3 C, Nb2 shares edges with 3 Nb, and corners with 9 Nb (Nb–C–Nb 94 to 179°). That count leaves out Ge.", "The formation energy is relative to bcc Nb, diamond Ge, graphite and N₂ molecules.", "No lower state came from starting with parallel spins."]}, "run_times": {"relaxation_and_ground_state": ["The learned potential PET-MAD, first guess at the structure, which DFT may not use (8 atoms): 9 s on 4 vCPUs (AMD EPYC).", "r²SCAN single point, 5 runs (8 atoms): from 4 s (363 k-points, light settings) to 12 s (363 k-points, spin-polarised, light settings) on 4 vCPUs (AMD EPYC), summing to 44 s.", "r²SCAN relaxation (8 atoms, 576 k-points, 6 steps): 25 s on 4 vCPUs (AMD EPYC).", "r²SCAN relaxation (8 atoms, 1,280 k-points, 5 steps): 13 s on 16 vCPUs (AMD EPYC).", "r²SCAN single point with band energies (8 atoms, 576 k-points, bands at 204 k-points): 18 s on 4 vCPUs (AMD EPYC).", "Together these used 9.9 vCPU-minutes."]}}